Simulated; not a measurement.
{"formula": "CaZrSi2O7", "space_group": "C2", "property": "point defect", "of": {"defect": "Zr on Si's site"}, "method": {"name": "HSE06 supercell at one k-point, with the atoms held where r²SCAN left them after a search in PBEsol, and corrected for its size", "program": "VASP 6.6.1, with our DFT code for the band gap and the permittivities, and pydefect 0.10.1 for the correction", "known_error": "This sort of defect wasn't checked systematically, but donors' levels deeper than 0.1 eV were 0.3 eV from measured ones on average, and anion vacancies' 0.5 eV; it binds localised holes less deeply than our study in r²SCAN, by up to 2 eV in the widest gaps."}, "notes": ["Charges from +4 to −4 were calculated, in a supercell of 88 atoms whose images lie 10.5 Å apart. There, at one mean-value k-point, away from Γ, VASP relaxed 34 defect structures with PBEsol, and then, with r²SCAN, the best at each charge that the defect held. A relaxation stops, often at its first step in the second functional, once it is predicted to gain under 4 meV more in the first or 8 meV in the second, and that gain is counted. One that runs out of steps may have up to 50 meV left. The size correction (after Kumagai and Oba) uses a static permittivity of 8.8 to 15.3 by axis.", "An electron that might trap itself beside it wasn't sought.", "The remaining notes are on the crystal's structure and ground state.", "The gap in r²SCAN is typically 20 to 30% too narrow, by our tests."], "caution": "Some of these results are doubtful; see the notes after them.", "values": {"stable_charges": null, "transition_levels": null}, "structure": {"cell": {"a": 6.855, "b": 8.675, "c": 4.69, "beta": 101.52}, "sites": [["Ca", "2a", 0, 0, 0], ["Zr", "2a", 0, 0.6084, 0], ["Si", "4c", 0.2132, 0.2858, 0.4186], ["O", "2b", 0, 0.2338, 0.5], ["O", "4c", 0.1247, 0.7929, 0.2802], ["O", "4c", 0.1909, 0.4469, 0.2366], ["O", "4c", 0.235, 0.6464, 0.7872]], "relaxed_in": "r²SCAN", "starting_structure": "a measured one from the Crystallography Open Database"}, "ground_state": {"method": "r²SCAN", "program": "our DFT code", "energy_above_hull_meV_per_atom": 9, "magnetic_order": "none"}, "notes_on_the_results": {"notes": ["VASP then ran HSE06 on eight of the defect's structures and on the perfect cell, with the atoms held. Those are the states that were stable in r²SCAN or might become so, with any other spin that lay lowest in PBEsol but that neither of the two could hold, and the hybrid hasn't tested any other charge. The valence-band top is the perfect cell's highest level, moved by r²SCAN's step from its k-point to the true top, and the gap of 6.6 eV is HSE06's by our DFT code.", "Its levels in HSE06 aren't settled, since the study in r²SCAN, with self-interaction taken out, traps a hole on it, and the hybrid binds it less than that study does, and by under 0.6 eV if at all, on a structure from that study.", "Counting from the valence-band top, the study from r²SCAN's energies, in the same gap, has (+3/+1) unsettled at 0.00 eV; (+1/0) at 1.14 eV; (0/−1) at 5.96 eV; (−1/−2) at 6.24 eV. That study's energy at a charge of +1 isn't plain r²SCAN's, whose self-interaction tends to spread a carrier. The trapped hole's energy is taken from its orbital, as calculated in the same structure without that carrier. Not all of that study's levels are settled.", "These further numbers aren't settled. By HSE06's own states, at +4, +3, +2, +1, 0, −1, −2 and −3, (+4/+3) lies 0.10 eV above the valence-band top, (+3/+1) lies 0.22 eV above the valence-band top, (+1/0) lies 0.58 eV above the valence-band top, (0/−1) lies 0.53 eV below the conduction-band bottom and (−1/−2) lies 0.26 eV below the conduction-band bottom."]}, "run_times": {"this_property": ["Our DFT code, r²SCAN single point (11 atoms, 75 k-points): 9 s on 4 vCPUs (AMD EPYC).", "Our DFT code, HSE06 single point with band energies (11 atoms, 36 k-points, bands at 3 k-points): 34 s on 16 vCPUs (AMD EPYC).", "Our DFT code, r²SCAN single point with band energies (11 atoms, 144 k-points, bands at 4 k-points): 11 s on 4 vCPUs (AMD EPYC).", "Our DFT code, r²SCAN DFPT Γ-point phonons, permittivity and Born charges with their ground state (11 atoms, 75 k-points, further k-points of its own for the field's response): 24 s on 16 vCPUs (AMD EPYC).", "pydefect, finite-size charge corrections, 51 runs: 2 to 4 s each on 4 vCPUs (AMD EPYC), summing to 1.9 min.", "Its runs, timed or not, include those on the perfect crystal, and the semilocal search for the defect's structures."]}}